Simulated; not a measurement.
{"formula": "La4Pt3Sn", "space_group": "Pmm2", "property": "Mössbauer parameters", "of": {"nucleus": "119Sn"}, "method": {"name": "r²SCAN", "program": "dft", "known_error": "In our tests its isomer shifts missed 27 measured ones by 0.12 mm/s on average, and its splittings were typically a quarter off, and too large for tin(II)."}, "notes": ["The parameters are for atoms at rest. Velocities are for the γ ray of 23.87 keV. The splitting has the sign of eQVzz, for the excited level's tabulated quadrupole moment Q of −132 mb (Stone, IAEA, INDC(NDS)-0833, 2021).", "The isomer shift is against CaSnO₃ or SnO₂, from the density at the nucleus by a straight line that is fitted to the measured shifts of 27 sites. How well it ranks similar crystals hasn't been tested.", "Spin–orbit coupling is left out, which can move the gradients at and beside Pt and Sn. In our tests it moved some heavy elements' by next to nothing, and Bi's in Bi₂Se₃ by over half."], "structure": {"cell": {"a": 4.183, "b": 4.542, "c": 11.384}, "sites": [["La", "1a", 0, 0, 0], ["La", "1b", 0, 0.5, 0.2967], ["La", "1c", 0.5, 0, 0.5109], ["La", "1d", 0.5, 0.5, 0.7681], ["Pt", "1a", 0, 0, 0.7358], ["Pt", "1b", 0, 0.5, 0.5602], ["Pt", "1c", 0.5, 0, 0.2435], ["Sn", "1d", 0.5, 0.5, 0.0718]], "relaxed_in": "r²SCAN", "starting_structure": "a guess, made by putting other elements into a known structure and scaling its cell"}, "values": {"sites": {"Sn": {"isomer_shift_mm_per_s": 1.97, "quadrupole_splitting_mm_per_s": 0.6, "Vzz_1e21_V_per_m2": -7.18, "asymmetry": 0.13, "Vzz_axis": "along a"}}}, "ground_state": {"method": "r²SCAN", "program": "dft", "energy_above_hull_meV_per_atom": 49, "magnetic_order": "none"}, "notes_on_the_results": {"notes": ["By Löwdin's projections, Sn's valence shell holds 1.37 s and 3.07 p electrons, of which the p orbital along the axis of Vzz holds 1.02 electrons, and the two across it 1.02 each on average. These counts move charge from anions to cations, so they compare only between sites with like neighbours, and to about 0.03 electron. In our tests an imbalance of under 0.2 electron followed the gradient poorly. In a few test crystals an s electron was worth about +3.6 mm/s of shift, and a p electron −0.4."]}, "run_times": {"this_property": ["r²SCAN single point with electric field gradients, 2 runs (8 atoms): 22 s (880 k-points) and 48 s (1,820 k-points) on 16 vCPUs (AMD EPYC).", "r²SCAN single point (8 atoms, 432 k-points): 64 s on 4 vCPUs (AMD EPYC).", "Together these used 23 vCPU-minutes."]}}